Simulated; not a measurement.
{"formula": "C12H10CdN2O8", "space_group": "P2/c", "property": "point defect", "of": {"defect": "N vacancy"}, "method": {"name": "DD-RSH-CAM supercell at one k-point, with the atoms held where r²SCAN+rVV10 left them after a search in PBEsol, and corrected for its size", "program": "VASP 6.6.1, with our DFT code for the band gap and the permittivities, and pydefect 0.10.1 for the correction", "known_error": "Seven anion vacancies' levels were 0.2 eV from measured ones on average."}, "notes": ["Charges from +3 to −1 were calculated, in a supercell of 132 atoms whose images lie 11.0 Å apart. There, at one mean-value k-point, away from Γ, VASP relaxed 15 defect structures with PBEsol, and then, with r²SCAN+rVV10, the best at each charge that the defect held. A relaxation stops, often at its first step in the second functional, once it is predicted to gain under 4 meV more in the first or 8 meV in the second, and that gain is counted. One that runs out of steps may have up to 50 meV left. The size correction (after Kumagai and Oba) uses a static permittivity of 4.0 to 4.6 by axis.", "Only the nearest neighbours are listed, so longer bonds may be left out.", "In our tests on nine oxides of Zn, Cd or main-group metals, DD-RSH-CAM's gap was always wider than the measured one, by 0.7 eV on average. So this gap may be too wide, and levels may lie nearer one edge or both than is given.", "The remaining notes are on the crystal's structure and ground state.", "The gap in r²SCAN+rVV10 is typically 20 to 30% too narrow, by our tests."], "caution": "Some of these results are doubtful; see the notes after them.", "structure": {"cell": {"a": 8.299, "b": 7.274, "c": 10.585, "beta": 93.49}, "sites": [["N", "4g", 0.3508, 0.131, 0.1302], ["H", "4g", 0.0816, 0.2535, 0.5337], ["H", "4g", 0.1197, 0.1005, 0.6403], ["H", "4g", 0.2014, 0.071, 0.9725], ["H", "4g", 0.3559, 0.3565, 0.5916], ["H", "4g", 0.3853, 0.2082, 0.8222], ["Cd", "2e", 0, 0.5786, 0.25], ["C", "4g", 0.2555, 0.3874, 0.3465], ["C", "4g", 0.3155, 0.1327, 0.0033], ["C", "4g", 0.4042, 0.2921, 0.3996], ["C", "4g", 0.4191, 0.2116, 0.9226], ["C", "4g", 0.4377, 0.2908, 0.5297], ["C", "4g", 0.488, 0.2137, 0.1806], ["O", "4g", 0.0405, 0.1951, 0.6095], ["O", "4g", 0.1315, 0.388, 0.41], ["O", "4g", 0.253, 0.0512, 0.2042], ["O", "4g", 0.2604, 0.4717, 0.2428]], "relaxed_in": "r²SCAN+rVV10", "starting_structure": "a measured one from the Crystallography Open Database"}, "values": {"host_band_gap_eV": 5.25, "stable_charges": [1, 0, -1], "transition_levels": [{"charges": "+1/0", "above_valence_band_eV": 2.92, "below_conduction_band_eV": 2.33}, {"charges": "0/-1", "above_valence_band_eV": 4.2, "below_conduction_band_eV": 1.05}]}, "ground_state": {"method": "r²SCAN+rVV10", "program": "our DFT code", "energy_above_hull_meV_per_atom": 294, "magnetic_order": "none"}, "notes_on_the_results": {"notes": ["VASP then ran DD-RSH-CAM on three of the defect's structures and on the perfect cell, with the atoms held. Those are the states that were stable in r²SCAN or might become so, and the hybrid hasn't tested any other charge. The valence-band top is the perfect cell's highest level, moved by r²SCAN's step from its k-point to the true top, and the gap of 5.3 eV is DD-RSH-CAM's by our DFT code. DD-RSH-CAM's share of exact exchange falls from 100% at short range to 33% at long range, which is the inverse of the crystal's electronic permittivity, and is half way between at 0.4 Å.", "As the Fermi level rises through the gap, the defect's charge goes from +1 to 0, then −1. (+1/0) lies 2.92 eV above the valence-band top and 2.33 eV below the conduction-band bottom. (0/−1) lies 4.20 eV above the valence-band top and 1.05 eV below the conduction-band bottom.", "Counting from the valence-band top, the study from r²SCAN+rVV10's energies, in HSE06's gap of 3.5 eV, has (+1/0) at 1.62 eV; (0/−1) at 3.08 eV. That puts (+1/0) 1.91 eV and (0/−1) 0.45 eV below HSE06's conduction-band bottom.", "At a charge of +1, one H atom nearby moves 1.4 Å away from the site, and then has 1 O at 0.97 Å, while one other H atom moves 0.9 Å towards the site, and 7 atoms have between them formed 2 H–O bonds of 0.97 to 1.05 Å, 1 C–O bond of 1.23 Å and 1 C–C bond of 1.52 Å. At a charge of 0, with one unpaired electron and 64% of the atoms' spin on one O and two C, one H atom nearby moves 1.3 Å, and then has 1 O at 1.02 Å, while one other H atom moves 0.7 Å towards the site, and 7 atoms have between them formed 2 H–O bonds of 1.02 to 1.05 Å, 1 C–O bond of 1.28 Å and 1 C–C bond of 1.47 Å. At a charge of −1, one H atom nearby moves 2.1 Å, into the empty site, and then has 1 C at 1.12 Å, while one other H atom moves 1.3 Å towards the site, and 4 atoms have between them formed 1 H–O bond of 1.17 Å, 1 C–O bond of 1.38 Å and 1 C–C bond of 1.52 Å.", "At a charge of +1, DD-RSH-CAM leaves a force of 2.0 eV/Å, net of any in the perfect cell, on an atom, so that state might gain up to some tenths of an eV by relaxing.", "The remaining notes are on the crystal's structure and ground state.", "Its volume ends 6% smaller than in the measured structure from which it began. The calculation leaves out thermal and zero-point expansion."]}, "run_times": {"this_property": ["Our DFT code, r²SCAN DFPT permittivity and Born charges with their ground state (66 atoms, 24 k-points, further k-points of its own for the field's response): 84 s on 16 vCPUs (Intel Xeon).", "Our DFT code, RPA@r²SCAN dielectric matrix at one q-point with its ground state (66 atoms, 2 k-points, 2,661 empty bands, 100 eV screening cutoff): 5.8 min on 16 vCPUs (Intel Xeon).", "Our DFT code, DD-RSH-CAM single point (66 atoms, 18 k-points): 3.5 min on 32 vCPUs (Intel Xeon).", "Our DFT code, DD-RSH-CAM's screened stand-in single point with band energies (66 atoms, 18 k-points, bands at 3 k-points): 5.8 min on 32 vCPUs (Intel Xeon).", "Our DFT code, r²SCAN single point, 2 runs (66 atoms): 14 s (18 k-points) and 15 s (75 k-points) on 16 vCPUs (AMD EPYC).", "Our DFT code, r²SCAN single point with band energies, 4 runs (66 atoms): from 11 s (18 k-points, bands at 10 k-points) to 20 s (18 k-points, bands at 46 k-points) on 16 vCPUs, summing to 62 s.", "Our DFT code, HSE06 single point with band energies (66 atoms, 18 k-points, bands at 3 k-points): 5.5 min on 32 vCPUs (Intel Xeon).", "Our DFT code, r²SCAN DFPT Γ-point phonons, permittivity and Born charges with their ground state (66 atoms, 24 k-points, further k-points of its own for the field's response): 4.6 min on 16 vCPUs (Intel Xeon).", "pydefect, finite-size charge corrections, 18 runs: 2 to 4 s each on 4 vCPUs (AMD EPYC), summing to 48 s.", "Its runs, timed or not, include those on the perfect crystal, and the semilocal search for the defect's structures."]}}